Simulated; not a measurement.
{"about": "The threshold displacement energy is the least kinetic energy that one atom of a crystal has to be given for a defect to be left behind. It decides which ions and electrons damage the crystal in plasma etching, ion implantation and electron microscopy, and it depends strongly on the direction of the kick. This record gathers one atom's thresholds in all the directions that were calculated, each of which has a record of its own. Simulators of implantation and radiation damage take the mean over directions. The damage may be among any of the crystal's elements, and not only the struck one.", "case": "Si, bonded to 4 O, in SiO2 (α-quartz structure)", "method": "Born–Oppenheimer molecular dynamics in r²SCAN, in VASP (plane waves to 400 eV, the PAW files Si_GW, O_GW_new, the Γ point alone, no spin, and Gaussian smearing of 0.1 eV), in a cell of 180 atoms at the lattice constants of r²SCAN. One atom of the relaxed crystal is given the kick, and our own velocity Verlet integrator moves the atoms on VASP's forces. Friction on the half of the atoms that lie farthest from the kick stands in for the rest of the crystal. A trajectory ends once every atom is back on a site of its own element, though not necessarily its first one, or once the damage has stopped changing. What is left is then relaxed, and counts as damage if an atom is still out of place and the cell lies over 0.5 eV above the perfect one. The kick is raised in strides of 20%, or more while no atom gets far, and the first stride that leaves damage is halved. Where an atom first went over 1.8 bonds and came back, at under two thirds of the threshold, the kicks 9.5% on either side are tried too.", "limits": "The nuclei are classical and start at rest, with no thermal or zero-point motion, which would blur the threshold. The electrons stay in their lowest state without spin, so excited states and doping play no part. The cell as a whole is neutral, though a vacancy and an interstitial in it can take opposite charges. Damage counts as lasting if it's still there at the end, however small the barrier to its healing, so much of it may not survive at room temperature. A stronger kick doesn't always leave more damage, and a narrow window of damage can be missed between the kicks that were tried, or below them.", "tests_of_the_method": "The cell's size, the friction and the rules for ending a trajectory were tested without DFT, on 180 thresholds in eight classical models of Si, diamond, SiC, GaN, CdTe, quartz and MgO, against longer runs in cells of about 4,000 atoms with no friction, and with the damage relaxed in both. Of the thresholds for any damage, 60% were the same and 86% within 20%, but 8% differed by over a factor of 1.5, and those for a vacancy and an interstitial did about as well. In the same models a search in steps of 9.5% found a lower window of damage in a tenth of the cases, a median 30% lower. The PAW files' errors at short range are from two free atoms' energy in r²SCAN, in VASP at 400 eV, less that with all electrons, in PySCF. Of 24 relaxed vacancy–interstitial pairs that were drawn at random (in Al2O3, AlN, GaAs, Ge, MgO, Si3N4, SiC, SiGe, SiO2), and run for 0.5 ps at about 250 K, 24 lasted. ", "lab_check": "In oxides this method missed its check against measurements. It sets r²SCAN's least threshold for a vacancy and an interstitial, over 10 to 16 directions, against one study's least threshold for each atom, as measured by irradiation with electrons: Al in Al2O3, 16.4 against 18 eV (−9%, Radiation Effects 74, 181 (1983)); O in Al2O3, 21.6 against 76 eV (−72%, Radiation Effects 74, 181 (1983)); O in MgO, 19.7 against 49 eV (−60%, J. Chem. Phys. 90, 807 (1989)). Other measurements for O in Al2O3 run from 40 to 90 eV. The median error is 60%, against a pass mark of 25%. Of the 3 pairs whose measured values differ by a factor of 1.5 or more, 3 are in the right order, against a mark of 80%, and the error in their log ratios is 81% of those ratios' size, against a mark of 50%. That is 3 of the 6 atoms that were planned, and the rest were left out for their cost and their little use in chips. Our damage may be among any element and has to last only a picosecond or less, whereas a measurement is put down to one element, and sees only defects that last far longer. The cause of the miss isn't known. These lowest pairs were each run for 0.5 ps at about 280 K and at 890 K. That of O in Al2O3 healed in one of its two runs, but the next lowest, at 23.7 eV, lasted, as did the other two.", "crystal_in_r²SCAN": {"name": "SiO2 (α-quartz structure)", "axes_in_which_directions_are_indexed_Å": {"a": [4.908, 0.0, 0.0], "b": [-2.454, 4.25, 0.0], "c": [0.0, 0.0, 5.402]}, "volume_per_atom_Å³": 12.52, "masses_Da": {"Si": 28.08, "O": 16.0}, "shortest_distance_between_the_supercell's_images_Å": 14.1, "the_struck_atom's_bonds_Å": {"O": [1.62, 1.62, 1.62, 1.62]}, "the_struck_atom's_Bader_charge": 3.23, "mean_Bader_charges": {"Si": 3.23, "O": -1.62}}, "threshold_in_r²SCAN_for_any_lasting_damage": {"least_found": {"eV": 28.4, "direction": "about 3° off the line of one of its bonds, towards that neighbour, 3° from pointing at a bonded neighbour", "note": "The site that is emptied is one of O."}, "mean_over_random_directions": {"eV": 34.4, "standard_error_eV": 1.8, "standard_error_as_percent": 5, "directions": 6, "note": "In 1 of its 6 directions, the kick empties a site of another element, and none of Si."}}, "threshold_in_r²SCAN_for_a_vacancy_and_an_interstitial": {"least_found": {"eV": 28.4, "direction": "about 3° off the line of one of its bonds, towards that neighbour, 3° from pointing at a bonded neighbour", "note": "The site that is emptied is one of O."}, "mean_over_random_directions": {"eV": 42.3, "standard_error_eV": 4.8, "standard_error_as_percent": 11, "directions": 6, "note": "In 1 of its 6 directions, the kick empties a site of another element, and none of Si."}}, "by_direction_in_r²SCAN": [{"direction": "about 3° off [0 0 0 1], 42° from pointing at a bonded neighbour", "unit_vector": [0.035, 0.039, 0.999], "for_any_lasting_damage_eV": 44.8, "for_a_vacancy_and_an_interstitial_eV": 44.8}, {"direction": "about 3° off [1 1 −2 0], 56° from pointing at a bonded neighbour", "unit_vector": [0.502, 0.863, 0.052], "for_any_lasting_damage_eV": 34.2, "for_a_vacancy_and_an_interstitial_eV": 41.0, "doubts": ["Some of these results are doubtful; see the notes after them."], "notes_on_the_results": {"doubts": ["At 39.1 eV a site of Si is left over, but counts as switched bonds since nearly every atom keeps its usual number of neighbours, so the threshold for a vacancy may rest on our rule for an empty site."]}}, {"direction": "about 3° off [1 0 −1 0], 50° from pointing at a bonded neighbour", "unit_vector": [0.873, 0.485, 0.049], "for_any_lasting_damage_eV": 34.2, "for_a_vacancy_and_an_interstitial_eV": 59.0, "doubts": ["Some of these results are doubtful; see the notes after them."], "notes_on_the_results": {"doubts": ["At 51.4 eV a site of Si is left over, but counts as switched bonds since nearly every atom keeps its usual number of neighbours, so the threshold for a vacancy may rest on our rule for an empty site.", "At 56.3 eV a site of Si is left over, but counts as switched bonds since nearly every atom keeps its usual number of neighbours, so the threshold for a vacancy may rest on our rule for an empty site.", "At 61.6 eV at most one neighbour of an empty site of Si is short of a bond, and the damage could also be read as several switched bonds, so the threshold for a vacancy may rest on our rule for an empty site."]}}, {"direction": "about 3° off [−1 0 1 0], 33° from pointing at a bonded neighbour", "unit_vector": [-0.872, -0.486, 0.05], "for_any_lasting_damage_eV": 37.4, "for_a_vacancy_and_an_interstitial_eV": 84.8, "doubts": ["Some of these results are doubtful; see the notes after them."], "notes_on_the_results": {"doubts": ["At 61.6 eV a site of O is left over, but counts as switched bonds since nearly every atom keeps its usual number of neighbours, so the threshold for a vacancy may rest on our rule for an empty site.", "At 81.0 eV a site of O is left over, but counts as switched bonds since nearly every atom keeps its usual number of neighbours, so the threshold for a vacancy may rest on our rule for an empty site."]}}, {"direction": "about 3° off the line of one of its bonds, towards that neighbour, 3° from pointing at a bonded neighbour", "unit_vector": [-0.607, -0.725, -0.326], "for_any_lasting_damage_eV": 28.4, "for_a_vacancy_and_an_interstitial_eV": 28.4, "note": "The site that is emptied is one of O."}, {"direction": "about 3° off the line of one of its bonds, away from that neighbour, 66° from pointing at a bonded neighbour", "unit_vector": [0.616, 0.689, 0.382], "for_any_lasting_damage_eV": 37.4, "for_a_vacancy_and_an_interstitial_eV": 41.0, "doubts": ["Some of these results are doubtful; see the notes after them."], "notes_on_the_results": {"doubts": ["At 39.1 eV a site of Si is left over, but counts as switched bonds since nearly every atom keeps its usual number of neighbours, so the threshold for a vacancy may rest on our rule for an empty site."]}}, {"direction": "random direction 1, along [0.93 0.07 −1 0.33], 60° from pointing at a bonded neighbour", "unit_vector": [0.815, 0.539, 0.213], "for_any_lasting_damage_eV": 41.0, "for_a_vacancy_and_an_interstitial_eV": 59.0, "doubts": ["Some of these results are doubtful; see the notes after them."], "notes_on_the_results": {"doubts": ["At 51.4 eV a site of Si is left over, but counts as switched bonds since nearly every atom keeps its usual number of neighbours, so the threshold for a vacancy may rest on our rule for an empty site.", "At 61.6 eV one of the 3 sites that count as empty has its own atom only 0.83 bonds away, so there may be one vacancy fewer."]}}, {"direction": "random direction 2, along [−0.06 −0.94 1 0.29], 48° from pointing at a bonded neighbour", "unit_vector": [-0.052, -0.981, 0.189], "for_any_lasting_damage_eV": 34.2, "for_a_vacancy_and_an_interstitial_eV": 34.2}, {"direction": "random direction 3, along [−0.41 0.18 0.24 −1], 51° from pointing at a bonded neighbour", "unit_vector": [-0.489, -0.04, -0.871], "for_any_lasting_damage_eV": 31.1, "for_a_vacancy_and_an_interstitial_eV": 37.4, "doubts": ["Some of these results are doubtful; see the notes after them."], "notes_on_the_results": {"doubts": ["At 35.7 eV a site of Si is left over, but counts as switched bonds since nearly every atom keeps its usual number of neighbours, so the threshold for a vacancy may rest on our rule for an empty site."]}}, {"direction": "random direction 4, along [−0.76 1 −0.24 0.7], 9° from pointing at a bonded neighbour", "unit_vector": [-0.654, 0.613, 0.443], "for_any_lasting_damage_eV": 28.4, "for_a_vacancy_and_an_interstitial_eV": 28.4, "note": "The site that is emptied is one of O."}, {"direction": "random direction 5, along [0.27 −1 0.73 −0.64], 49° from pointing at a bonded neighbour", "unit_vector": [0.239, -0.878, -0.414], "for_any_lasting_damage_eV": 34.2, "for_a_vacancy_and_an_interstitial_eV": 53.8, "doubts": ["Some of these results are doubtful; see the notes after them."], "notes_on_the_results": {"doubts": ["At 42.8 eV a site of Si is left over, but counts as switched bonds since nearly every atom keeps its usual number of neighbours, so the threshold for a vacancy may rest on our rule for an empty site.", "At 51.4 eV a site of Si is left over, but counts as switched bonds since nearly every atom keeps its usual number of neighbours, so the threshold for a vacancy may rest on our rule for an empty site."]}}, {"direction": "random direction 6, along [0.5 0.5 −1 −0.51], 36° from pointing at a bonded neighbour", "unit_vector": [0.469, 0.81, -0.353], "for_any_lasting_damage_eV": 37.4, "for_a_vacancy_and_an_interstitial_eV": 41.0}], "structures": {"about": "Lengths are in Å, positions are Cartesian, and atoms are counted from 0.", "primitive_cell": {"symbols": ["Si", "Si", "Si", "O", "O", "O", "O", "O", "O"], "cell": [[4.9076, 0.0, 0.0], [-2.4538, 4.2501, 0.0], [0.0, 0.0, 5.4025]], "positions": [[2.2936, 0.0, 3.6016], [3.7608, 1.9863, 1.8008], [1.307, 2.2638, 0.0], [-1.0976, 3.095, 2.9776], [0.3223, 1.752, 1.1768], [0.7753, 3.6532, 4.7784], [3.2291, 0.5969, 2.4248], [1.3562, 1.1551, 4.2256], [2.7761, 2.4981, 0.624]]}, "struck_atom_of_the_primitive_cell": 0, "supercell_in_primitive_vectors": [[-1, -3, 1], [3, 1, -1], [0, 2, 2]], "struck_atom_of_the_supercell": {"number": 0, "starts_at": [7.2, -8.5, 9.005]}}, "run_times": ["a leg of a r²SCAN trajectory in VASP, 527 runs (180 atoms): 354 to 11,255 s each on 32 vCPUs (AMD EPYC, Intel Xeon).", "r²SCAN relaxation after a trajectory, in VASP, 45 runs (180 atoms): 713 to 5,496 s each on 32 vCPUs (AMD EPYC, Intel Xeon)."]}